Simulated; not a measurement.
{"formula": "KTl2InBr4", "space_group": "P2/m", "property": "orbital make-up of the electronic states", "method": {"name": "r²SCAN+rVV10, with Löwdin's projections of the states", "program": "our DFT code", "known_error": "In our tests on 61 crystals, our DFT code and VASP agreed within 0.05 eV on a centre and 1 point on a share nine times in ten, but another choice of orbitals often changes a share by 10 to 60% of itself, and typically moves a centre by 0.1 eV, or by 0.3 for an early metal's d and 0.7 for a metal's p."}, "notes": ["Our DFT code projects the states on free atoms' orbitals, made orthogonal by Löwdin's method, and our own script averages over energy, so counts and shares are approximate.", "A shell's centre is the mean energy of the middle 80% of its filled states, over all its element's atoms, and its marks are the means around their 10% and 90% points. Its count includes its share of the bonds, so a formally empty shell has one too.", "Energies are from the valence-band top, and states are counted down to −17 eV. A shell may have gaps between its marks, so its centre is a mean and needn't be a level. Weight in a distant band can pull a mark far out, and the centre too.", "The shares of the highest filled and the lowest empty state are means over any states that are degenerate with them. Those within 0.3 eV can differ, since a flatter band nearby can outweigh that state.", "The rest of the states lies in shells that aren't named, such as most elements' outer s, or in no orbital, as between the atoms. Most metals' empty p shells aren't projected on, so their neighbours' counts and shares take in part of that weight.", "These states are calculated without spin–orbit coupling, which would split Br 4p, In 5p and Tl 6p.", "The remaining notes are on the crystal's structure and ground state.", "Without spin–orbit coupling, the gap in r²SCAN+rVV10 of a halide of Tl or Pb is typically about 10% too narrow.", "With spin–orbit coupling a gap in r²SCAN+rVV10 is usually too narrow, so it needn't be nearer the real one than the gap without."], "structure": {"cell": {"a": 8.051, "b": 4.635, "c": 8.071, "beta": 109.27}, "sites": [["K", "1a", 0, 0, 0], ["Tl", "1e", 0.5, 0.5, 0], ["Tl", "1g", 0.5, 0, 0.5], ["In", "1f", 0, 0.5, 0.5], ["Br", "2m", 0.2455, 0, 0.7512], ["Br", "2n", 0.2441, 0.5, 0.2459]], "relaxed_in": "r²SCAN+rVV10", "starting_structure": "a calculated one from the Alexandria database"}, "values": {"filled_shells": {"K 3p": {"electrons_per_atom": 6.0, "centre_eV": -13.48, "lower_mark_eV": -13.6, "upper_mark_eV": -13.4}, "Tl 6s": {"electrons_per_atom": 2.0, "centre_eV": -4.56, "lower_mark_eV": -5.6, "upper_mark_eV": -1.5}, "Tl 6p": {"electrons_per_atom": 0.8, "centre_eV": null, "lower_mark_eV": null, "upper_mark_eV": -2.1}, "In 5s": {"electrons_per_atom": 1.9, "centre_eV": -2.79, "lower_mark_eV": -4.8, "upper_mark_eV": -0.5}, "In 5p": {"electrons_per_atom": 0.9, "centre_eV": null, "lower_mark_eV": null, "upper_mark_eV": -2.1}, "Br 4p": {"electrons_per_atom": 5.5, "centre_eV": -2.69, "lower_mark_eV": -4.2, "upper_mark_eV": -1.6}}, "shares_within_0.3_eV_of_the_valence_band_top_percent": {"Br 4p": 50, "In 5s": 33, "Tl 6s": 12, "Tl 6p": 2, "In 5p": 1, "the rest": 1}, "shares_within_0.3_eV_of_the_conduction_band_bottom_percent": {"Tl 6p": 46, "In 5p": 36, "Br 4p": 3, "the rest": 14}, "shares_of_the_highest_filled_state_percent": {"Br 4p": 52, "In 5s": 34, "Tl 6s": 13, "the rest": 1}, "shares_of_the_lowest_empty_state_percent": {"Tl 6p": 48, "In 5p": 37, "Br 4p": 1, "the rest": 14}}, "ground_state": {"method": "r²SCAN+rVV10", "program": "our DFT code", "energy_above_hull_meV_per_atom": 36, "magnetic_order": "none"}, "notes_on_the_results": {"notes": ["Part of Tl 6p lies far down, among the s bands, which pull its lower mark down to −15.0 eV, and can pull its centre too, which comes out at −4.78 eV, so neither is given as a value.", "Part of In 5p lies far down, among the s bands, which pull its lower mark down to −15.0 eV, and can pull its centre too, which comes out at −4.60 eV, so neither is given as a value.", "The highest energy at which K 3p holds most of the states is −13.37 eV, and the next band begins 2.25 eV above that."]}, "run_times": {"this_property": ["Our DFT code, r²SCAN+rVV10 single point with density of states (8 atoms, 96 k-points, 768-point k-mesh for the density of states): 23 s on 16 vCPUs (Intel Xeon)."]}}